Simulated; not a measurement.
{"formula": "Ca2CrTiO6", "space_group": "P2_1/c", "property": "refractive index and optical absorption", "method": {"name": "r²SCAN+U by independent particles, moved to HSE06's gap, without excitons, local fields, phonons or spin–orbit coupling", "program": "dft", "known_error": "We have no test on magnets, and in our tests on 54 other crystals with direct gaps over 1.2 eV, it missed the refractive index measured below the gap by 3% on average."}, "notes": ["The onsets share the error of HSE06's gap. In our tests on 44 magnetic insulators of 3d metals, HSE06 missed the measured gap, mostly an edge of absorption, by 0.7 eV on average, and was usually too wide.", "Coordinates of k are in the reciprocal axes of the conventional cell.", "The remaining notes are on the crystal's structure and ground state.", "r²SCAN+U can choose the wrong magnetic order, or give one to a crystal that really has none."], "caution": "Some of these results are doubtful; see the notes after them.", "values": {"refractive_index_at_long_wavelengths": 2.37, "electronic_permittivity": 5.63, "refractive_index_at_589_nm": 2.69, "refractive_index_at_589_nm_by_polarisation": {"along b": 2.54, "at 8° from a": 2.65, "nearly perpendicular to the ab plane": 2.86}, "birefringence_at_long_wavelengths": 0.157, "birefringence_at_589_nm": 0.32, "abbe_number": null, "onset_of_direct_absorption_at_1_per_μm_eV": 2.37, "onset_above_band_gap_eV": 0.26, "onset_of_direct_absorption_at_10_per_μm_eV": 2.48, "direct_absorption_at_589_nm_per_μm": 0, "efficiency_of_an_ideal_solar_cell_0.5_μm_thick_by_direct_absorption_percent": 12.8}, "structure": {"cell": {"a": 5.324, "b": 5.418, "c": 9.209, "beta": 125.38}, "sites": [["Ca", "4e", 0.2577, 0.0403, 0.7494], ["Cr", "2a", 0, 0, 0], ["Ti", "2d", 0.5, 0, 0.5], ["O", "4e", 0.1729, 0.0159, 0.2452], ["O", "4e", 0.2527, 0.7109, 0.0392], ["O", "4e", 0.3202, 0.2075, 0.0372]], "relaxed_in": "r²SCAN+U (U = 1 eV on Cr and 1.4 eV on Ti)", "starting_structure": "a calculated one from the Alexandria database"}, "ground_state": {"method": "r²SCAN+U", "program": "dft", "energy_above_hull_meV_per_atom": 23, "magnetic_order": "ferromagnetic"}, "notes_on_the_results": {"notes": ["Every transition is moved up by 1.60 eV, which makes the least direct gap 2.37 eV, as in HSE06. The band gap in HSE06 is 2.10 eV, and without phonons nothing is absorbed between the two.", "The transition across r²SCAN+U's least direct gap, at the zone-boundary point k = (0.5, 0, −1), is forbidden or nearly so: its Kane energy 2|p|²/m is under 0.01 eV. No transition at that point up to 3.0 eV higher has a mean Kane energy of 1 eV.", "The polarisations' onsets lie close together: their spread, from where one reaches 1 per μm to where all do, is 0.01 eV.", "Up to 9 eV, the mean ε₂, smoothed, has peaks of 6.1 at 2.6 eV, 2.4 at 3.8 eV, 5.1 at 5.4 eV and 8.2 at 6.4 eV.", "The mean index rises by 0.7109 from 656 to 486 nm, for an Abbe number of 2.4, which doesn't count, since the crystal absorbs at or near those wavelengths.", "Sunlight (AM1.5G) offers 12.4 mA/cm² above the band gap of 2.10 eV, of which a film 500 nm thick on a mirror, with no reflection at its front, absorbs 7.8 by direct transitions. With only the radiative loss of a perfect absorber with that gap, a film's efficiency would be 12.8%. That is as uncertain as the absorption near the edge.", "The shift exceeds the gap that it corrects, so the strength of the absorption near the edge is uncertain. Where that absorption is strong, the index is uncertain too, even at long wavelengths. In a magnet one shift for all transitions is crude, and those within an ion's own shell, which colour many such crystals, are missing.", "The remaining notes are on the crystal's structure and ground state.", "In our tests on oxides of tetravalent or pentavalent Cr, so narrow a gap in r²SCAN with a U was typically a quarter of HSE06's. So it may be several times too narrow, though the only one that we could set against measurement was too wide."]}, "run_times": {"this_property": ["HSE06 single point with band energies (20 atoms, 36 k-points, bands at 9 k-points, spin-polarised): 91 s on 16 vCPUs (AMD EPYC).", "r²SCAN+U single point with independent-particle optics, 2 runs (20 atoms, 192 k-points, spin-polarised): 66 s (1 k-point for the optics, 65 empty bands) and 23 min (92 empty bands) on 16 vCPUs (AMD EPYC).", "Together these used 6.8 vCPU-hours."]}}